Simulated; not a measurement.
{"formula": "PuPd2Si2", "space_group": "I4/mmm", "property": "orbital make-up of the electronic states", "method": {"name": "r²SCAN, with Löwdin's projections of the states", "program": "our DFT code", "known_error": "In our tests on 61 crystals, our DFT code and VASP agreed within 0.05 eV on a centre and 1 point on a share nine times in ten, but another choice of orbitals often changes a share by 10 to 60% of itself, and typically moves a centre by 0.1 eV, or by 0.3 for an early metal's d and 0.7 for a metal's p."}, "notes": ["Our DFT code projects the states on free atoms' orbitals, made orthogonal by Löwdin's method, and our own script averages over energy, so counts and shares are approximate.", "A shell's centre is the mean energy of the middle 80% of its filled states, over all its element's atoms, and its marks are the means around their 10% and 90% points. Its count includes its share of the bonds, so a formally empty shell has one too.", "Energies are from the Fermi level, and states are counted down to −12 eV, or −17 for Pu 6d and Si 3p. A shell may have gaps between its marks, so its centre is a mean and needn't be a level. Weight in a distant band can pull a mark far out, and the centre too.", "In reality the 5f states of Pu are much changed by spin–orbit coupling and by correlation, which are left out, so their figures are only a rough guide.", "Densities of states are of both spins, and are converged to about 5%, except beside narrow peaks and in dips. Those at the Fermi level are averaged over about 0.1 eV, so beside a steep edge they take in its tail.", "The rest of the states lies in shells that aren't named, such as most elements' outer s, or in no orbital, as between the atoms. Most metals' empty p shells aren't projected on, so their neighbours' counts and shares take in part of that weight.", "The d shell of Pu is wide enough to take in part of the neighbours' states, so its weight in the filled states and at the Fermi level can be too high.", "The remaining notes are on the crystal's structure and ground state.", "A partly filled 5f shell has several states in r²SCAN, and a calculation can end in one that is up to 0.1 eV per atom above the lowest, with another gap and another ranking of the magnetic orders. In our tests, r²SCAN's volumes for metals with moments on plutonium ran from 6% too small to 10% too large.", "The ground state's moments on plutonium are the spins alone, without the orbital moments that spin–orbit coupling brings. The real moments on plutonium, and their order, may be quite different, and in many such metals they vanish.", "DFT can miss strong correlation in the 5f bands of plutonium, so the real states at the Fermi level may be quite different.", "r²SCAN can give a metal moments that are too large, or that the real one lacks, and can choose the wrong order."], "caution": "The crystal's structure or ground state is in some doubt; see the notes after the results.", "structure": {"cell": {"a": 4.138, "c": 10.077}, "sites": [["Pu", "2a", 0, 0, 0], ["Pd", "4d", 0, 0.5, 0.25], ["Si", "4e", 0, 0, 0.3843]], "relaxed_in": "r²SCAN", "starting_structure": "a calculated one from the Materials Project"}, "values": {"filled_shells": {"Pu 6d": {"electrons_per_atom": 2.5, "centre_eV": -3.21, "lower_mark_eV": -8.9, "upper_mark_eV": -0.3}, "Pu 5f": {"electrons_per_atom": 5.3, "centre_eV": -1.13, "lower_mark_eV": -2.0, "upper_mark_eV": -0.2}, "Pd 4d": {"electrons_per_atom": 9.2, "centre_eV": -3.81, "lower_mark_eV": -5.6, "upper_mark_eV": -1.8}, "Si 3p": {"electrons_per_atom": 2.8, "centre_eV": -3.44, "lower_mark_eV": -6.4, "upper_mark_eV": -0.5}}, "states_at_the_fermi_level_per_eV_per_atom": 0.85, "mean_states_per_eV_per_atom_in_ranges_from_the_fermi_level": {"−1.5 to 0 eV": 1.13, "−0.3 to 0 eV": 1.11, "0 to 0.3 eV": 0.84, "0 to 1.5 eV": 0.56}, "shares_at_the_fermi_level_percent": {"Pu 5f": 51, "Pd 4d": 16, "Si 3p": 15, "Pu 6d": 13, "the rest": 5}, "states_at_the_fermi_level_per_eV_per_atom_of_its_element": {"Pu 6d": 0.55, "Pu 5f": 2.16, "Pd 4d": 0.33, "Si 3p": 0.32}}, "ground_state": {"method": "r²SCAN", "program": "our DFT code", "energy_above_hull_meV_per_atom": 0, "magnetic_order": "antiferromagnetic"}, "notes_on_the_results": {"notes": ["Within 1.5 eV of the Fermi level the density of states, per eV and atom and averaged over about 0.1 eV, is highest (2.15) at −1.35 eV. It stays above half of that from −1.58 to −1.23 eV. Within 1.5 eV of the Fermi level it is lowest (0.27) at the upper end of that range.", "The remaining notes are on the crystal's structure and ground state.", "In its magnetic order, a distortion strains the crystal by up to 0.3% and shifts atoms by up to 0.03 Å, which is averaged out in the structure that is given.", "Spin–orbit coupling takes the ground state's density of states at the Fermi level from 0.85 to 0.67 per eV per atom. So large a change may come from a sharp peak, and is then unreliable."]}, "run_times": {"this_property": ["Our DFT code, r²SCAN single point with density of states (10 atoms, 9×9×9 k-mesh, 17×17×17 k-mesh for the density of states, spin-polarised): 4.0 min on 16 vCPUs (AMD EPYC)."]}}